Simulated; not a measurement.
{"formula": "Hf7Zr3", "space_group": "Immm", "property": "electric field gradients and quadrupole couplings", "method": {"name": "r²SCAN", "program": "dft", "known_error": "In our tests on 74 crystals, 83 quadrupole couplings of various elements lay typically 10% from the measured ones, and within 25% four times in five, though small ones can be far off."}, "notes": ["The gradients are for atoms at rest. Vzz is the tensor's principal value of largest size. A coupling is the size of eQVzz/h, for the isotope's tabulated quadrupole moment Q (Stone, IAEA, INDC(NDS)-0833, 2021). A site's number counts its element's sites in the structure's order.", "Spin–orbit coupling is left out, which can move the gradients at and beside Hf. In our tests it moved some heavy elements' by next to nothing, and Bi's in Bi₂Se₃ by over half."], "caution": "Some of these results are doubtful; see the notes after them.", "structure": {"cell": {"a": 4.881, "b": 6.224, "c": 14.801}, "sites": [["Hf", "2a", 0, 0, 0], ["Hf", "4j", 0.5, 0, 0.2989], ["Hf", "8l", 0, 0.2505, 0.3957], ["Zr", "2d", 0.5, 0, 0.5], ["Zr", "4i", 0, 0, 0.2014]], "relaxed_in": "r²SCAN", "starting_structure": "a calculated one from the Alexandria database"}, "values": {"sites": {"Hf1": {"Vzz_1e21_V_per_m2": 21.3, "asymmetry": 0.66, "Vzz_axis": "along c (towards a neighbouring Zr)", "isotope": "177Hf", "quadrupole_coupling_size_MHz": 1739, "highest_NQR_line_MHz": 355}, "Hf2": {"Vzz_1e21_V_per_m2": 7.1, "asymmetry": 0.95, "Vzz_axis": "along a", "isotope": "177Hf", "quadrupole_coupling_size_MHz": 578, "highest_NQR_line_MHz": 112}, "Hf3": {"Vzz_1e21_V_per_m2": 7.47, "asymmetry": 0.37, "Vzz_axis": "towards a neighbouring Hf", "isotope": "177Hf", "quadrupole_coupling_size_MHz": 609, "highest_NQR_line_MHz": 129}, "Zr1": {"Vzz_1e21_V_per_m2": 9.26, "asymmetry": 0.65, "isotope": "91Zr", "quadrupole_coupling_size_MHz": 39.4, "highest_NQR_line_MHz": 11.0}, "Zr2": {"Vzz_1e21_V_per_m2": -3.87, "asymmetry": 0.86, "isotope": "91Zr", "quadrupole_coupling_size_MHz": 16.5, "highest_NQR_line_MHz": 4.46}}}, "ground_state": {"method": "r²SCAN", "program": "dft", "energy_above_hull_meV_per_atom": 66, "magnetic_order": "none"}, "notes_on_the_results": {"notes": ["At Zr1 and Zr2, a coarser mesh of k-points may change the gradient by up to a quarter, or by 0.04 × 10²¹ V/m² where it is small.", "Where the asymmetry is near 1, Vzz's sign and axis say little."]}, "run_times": {"this_property": ["r²SCAN single point with electric field gradients, 2 runs (10 atoms): 40 s (972 k-points) and 71 s (1,920 k-points) on 16 vCPUs (Intel Xeon)."]}}